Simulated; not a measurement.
{"formula": "CaY2Cu3", "space_group": "P4/mmm", "property": "plasma frequency and Fermi velocity", "method": {"name": "r²SCAN", "program": "The DFT code and BoltzTraP2 26.3.1", "known_error": "In our tests on 28 metals, its plasma frequencies missed the measured ones by 13% in the median and were mostly too high, most of all in the magnets Fe and FeSn, at 1.7 and 2.6 times the measured."}, "notes": ["BoltzTraP2 interpolated the bands from 385 irreducible k-points. The sums over the Fermi surface are at 300 K, without spin–orbit coupling. The plasma frequency is Drude's, unscreened. All electrons are taken to have one mean free path λ, which isn't calculated. Correlations that make electrons heavier are left out."], "values": {"plasma_frequency_eV": 4.87, "rms_fermi_velocity_1e5_m_per_s": 5.64, "resistivity_times_mean_free_path_1e-16_ohm_m2": 12.5, "lowest_plasma_frequency_eV": 4.07, "highest_plasma_frequency_eV": 5.23, "resistivity_times_mean_free_path_along_best_axis_1e-16_ohm_m2": 11.0, "resistivity_times_mean_free_path_along_worst_axis_1e-16_ohm_m2": 17.0}, "structure": {"cell": {"a": 3.485, "c": 10.494}, "sites": [["Ca", "1a", 0, 0, 0], ["Y", "2g", 0, 0, 0.335], ["Cu", "1d", 0.5, 0.5, 0.5], ["Cu", "2h", 0.5, 0.5, 0.186]], "relaxed_in": "r²SCAN", "starting_structure": "a calculated one from the Alexandria database"}, "ground_state": {"method": "r²SCAN", "program": "dft", "energy_above_hull_meV_per_atom": 51, "magnetic_order": "none"}, "notes_on_the_results": {"notes": ["The plasma frequency is 5.23 eV in the ab plane and 4.07 along c, with a root mean square of 4.87. On their own k-mesh, these sums have 0.61 states per eV and atom at the Fermi level.", "The resistivity times λ is 11.0 × 10⁻¹⁶ Ω m² in the ab plane and 17.0 along c, with a harmonic mean of 12.5."]}, "run_times": {"this_property": ["r²SCAN single point with band energies, 2 runs (6 atoms, 384 k-points): 13 s (bands at 72 k-points) and 16 s (bands at 164 k-points) on 4 vCPUs (AMD EPYC).", "r²SCAN single point with band energies, 3 runs (6 atoms, 384 k-points): from 8 s (bands at 385 k-points) to 11 s (bands at 320 k-points) on 16 vCPUs (AMD EPYC), summing to 27 s.", "BoltzTraP2, band interpolation and Boltzmann transport, 3 runs (6 atoms, 6 bands): from 8 s (72 irreducible k-points) to 9 s (385 irreducible k-points) on 4 vCPUs (Intel Xeon), summing to 26 s.", "Together these used 11 vCPU-minutes."]}}